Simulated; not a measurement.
{"formula": "C8H4O4Zn", "space_group": "P2_1/c", "property": "relaxed structure and formation energy", "method": {"name": "r²SCAN+rVV10", "program": "dft", "known_error": "On molecular and organic crystals with hydrogen in our tests, none with a Hubbard U, it put 14 formation energies 0.1 eV per atom below their measured enthalpies, and made volumes 5% too small, on average. Its competing phases and elements may have used any of our builds. Put on one zero, their energies agreed within 0.13 meV per atom in nine of ten, but about one magnetic run in fifty ended in another state."}, "notes": ["A learned potential took the relaxation's first steps, and DFT finished it. No distortion of lower symmetry was looked for, except any that an order of spins or orbitals brings, so the crystal may be unstable against one.", "The hull is built from a list of measured and predicted phases of these elements, in the same method. Most of those were relaxed by a learned potential and then loosely by DFT, which in a few left the potential's cell as it was.", "The formation energy leaves out zero-point energy, which matters with so much hydrogen.", "An organic compound can lie far above the hull and still keep, since its bonds change only over high barriers.", "The groups are judged by their atoms' distances, and leave out bonds to metals.", "A label such as H1 counts that element's sites, in the structure's order.", "The formation energy is relative to hcp Zn, H₂ molecules, graphite and O₂ molecules.", "Our list of phases has no other structure of this formula, so none was compared.", "The gap in r²SCAN+rVV10 is typically 20 to 30% too narrow, by our tests."], "structure": {"cell": {"a": 10.424, "b": 5.226, "c": 13.72, "beta": 109.76}, "sites": [["Zn", "4e", 0.0561, 0.0395, 0.3767], ["H", "4e", 0.307, 0.5536, 0.4637], ["H", "4e", 0.3636, -0.0206, 0.7622], ["H", "4e", 0.4868, 0.217, 0.508], ["H", "4e", 0.5151, 0.5667, 0.1585], ["C", "4e", 0.1346, 0.6684, 0.5605], ["C", "4e", 0.1694, 0.1781, 0.2425], ["C", "4e", 0.2375, 0.0408, 0.0887], ["C", "4e", 0.2527, 0.203, 0.1732], ["C", "4e", 0.3218, 0.0728, 0.0293], ["C", "4e", 0.3522, 0.1065, 0.6972], ["C", "4e", 0.4213, 0.2393, 0.5541], ["C", "4e", 0.4367, 0.0793, 0.6383], ["O", "4e", 0.045, 0.6661, 0.6041], ["O", "4e", 0.066, 0.1821, 0.7291], ["O", "4e", 0.1456, 0.6659, 0.9978], ["O", "4e", 0.2098, 0.4695, 0.8196]], "relaxed_in": "r²SCAN+rVV10", "before_relaxation": {"source": "a measured one from the Crystallography Open Database", "space_group": "P2_1/c", "cell": {"a": 10.575, "b": 5.292, "c": 13.923, "beta": 109.08}, "sites": [["Zn", "4e", 0.0537, 0.0259, 0.3742], ["H", "4e", 0.3078, 0.5362, 0.474], ["H", "4e", 0.3574, 0.0199, 0.7521], ["H", "4e", 0.4708, 0.2279, 0.5164], ["H", "4e", 0.4962, 0.5285, 0.1554], ["C", "4e", 0.1342, 0.6781, 0.5609], ["C", "4e", 0.1665, 0.1631, 0.2415], ["C", "4e", 0.235, 0.0308, 0.0897], ["C", "4e", 0.2497, 0.1876, 0.1728], ["C", "4e", 0.3181, 0.0658, 0.0305], ["C", "4e", 0.3476, 0.1254, 0.6966], ["C", "4e", 0.4153, 0.2492, 0.5555], ["C", "4e", 0.4302, 0.0956, 0.6386], ["O", "4e", 0.0498, 0.6864, 0.6072], ["O", "4e", 0.0618, 0.2071, 0.7253], ["O", "4e", 0.1425, 0.6684, 0.9955], ["O", "4e", 0.207, 0.4737, 0.8184]]}}, "values": {"formation_energy_eV_per_atom": -0.523, "energy_above_hull_meV_per_atom": 192, "cohesive_energy_eV_per_atom": 5.47, "band_gap_eV": 3.83, "gap_is_direct": false, "least_direct_gap_eV": 3.85, "density_g_per_cm3": 2.17, "volume_Å3_per_atom": 10.34, "magnetic_order": "none", "covalent_groups_of_non_metals_per_formula_unit": {"C8H4O4": 1}, "dimensions_of_bonding": 2, "is_polar": false, "nearest_neighbours_Å": {"H–C": 1.08, "C–O": 1.25, "C–C": 1.38, "Zn–O": 1.93}, "neighbours": {"Zn": "5 O (4 at 1.93 to 2.01 and 1 at 2.52 Å)", "H1, H2, H3 and H4": "1 C at 1.08 to 1.09 Å", "C1 and C2": "2 O at 1.25 to 1.27 Å (120 to 126° apart) and 1 C at 1.49 Å", "C3 and C4": "3 C at 1.39 to 1.49 Å", "C5, C6, C7 and C8": "1 H at 1.08 to 1.09 Å and 2 C at 1.38 to 1.40 Å (C–C–C 120 to 121°)", "O1, O3 and O4": "1 C at 1.25 to 1.27 Å and 1 Zn at 1.93 to 2.01 Å (C–O–Zn 103 to 148°)", "O2": "1 C at 1.26 Å and 2 Zn at 1.95 and 2.52 Å"}, "shortest_distances_of_other_pairs_Å": {"Zn–C": 2.6, "Zn–Zn": 3.96}, "lowest_mixture_of_other_formulas": [{"formula": "C", "share_of_atoms": 0.441}, {"formula": "H2O", "space_group": "R-3", "share_of_atoms": 0.265, "formation_energy_eV_per_atom": -1.067, "structure_is_from": "the Materials Project"}, {"formula": "Zn7(CO3)2(OH)10", "space_group": "C2/c", "share_of_atoms": 0.206, "formation_energy_eV_per_atom": -1.403, "structure_is_from": "the Materials Project"}, {"formula": "ZnCO3", "space_group": "R-3c", "share_of_atoms": 0.088, "formation_energy_eV_per_atom": -1.623, "structure_is_from": "the Materials Project"}], "energy_above_that_mixture_meV_per_atom": 192}, "measured": ["Measured at an unlisted temperature: a = 10.575 Å, b = 5.292 Å, c = 13.923 Å and β = 109.08° (Xiong et al., Acta Crystallographica C, 2012; COD 2018645). The relaxed volume is 4.5% smaller. In the measured cell, the relaxed fractional coordinates put every atom but H within 0.15 Å of its measured place, and every H within 0.28 Å. A measured place of H is often rough, above all where it was found with X-rays, which hardly see H and put it too near the atom that it is bonded to."], "notes_on_the_results": {"notes": ["Through its 5 O, Zn shares corners with 2 Zn (Zn–O–Zn 138°). That count leaves out C.", "The strongest bonds, judged by their lengths, form layers, and the shortest contact between those is H–H at 2.30 Å. Between atoms other than H it is C–C at 3.56 Å.", "No moments survive from a start with parallel spins.", "The band gap is indirect, from a point near k = (0.37, 0, −0.48) to the zone-boundary point k = (0.5, 0, 0). At their nearest, the two edges' k-points lie 0.24 Å⁻¹ apart. The least direct gap lies at the zone-boundary point k = (0.5, 0, 0). Here k is in the reciprocal axes of the conventional cell."]}, "run_times": {"relaxation_and_ground_state": ["The learned potential PET-MAD, first guess at the structure, which DFT may not use (68 atoms): 29 s on 4 vCPUs (AMD EPYC).", "r²SCAN+rVV10 single point (68 atoms, 18 k-points, spin-polarised): 18 s on 16 vCPUs (AMD EPYC).", "r²SCAN+rVV10 relaxation, 3 runs (68 atoms): from 15 s (18 k-points, 2 steps) to 37 s (18 k-points, 12 steps) on 16 vCPUs (AMD EPYC), summing to 72 s.", "r²SCAN+rVV10 single point with band energies, 3 runs (68 atoms, 18 k-points): from 15 s (bands at 10 k-points) to 28 s (bands at 63 k-points) on 16 vCPUs (AMD EPYC), summing to 65 s.", "Together these used 43 vCPU-minutes."]}}